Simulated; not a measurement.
{"formula": "IrPS", "space_group": "P2_13", "property": "Raman spectrum", "method": {"name": "harmonic modes at Γ, from force constants, Born charges and Raman tensors by perturbation theory in r²SCAN, with Placzek's formula for a powder's areas at 532 nm and 300 K, off resonance", "program": "The DFT code, with our own scripts for the modes, their symmetries and their areas", "known_error": "In our tests on 40 insulators, half of 110 measured Raman lines were met within 1.4%, and nine in ten within 7%; the line of largest area was the one that is measured strongest in 8 of 10 crystals (whose spectra we took from memory), and no efficiency was set against a measured one."}, "notes": ["Strongest means of largest area. Widths aren't calculated, and a narrow line may stand taller.", "Only a few kinds of bond are examined in naming a mode's motion, so it may also stretch others.", "Polar modes are given at their transverse frequencies, with only the Raman area that is scattered within about 15 cm⁻¹ of those. Their longitudinal and oblique waves scatter at other frequencies, and are left out of the lines, the total and the shares.", "Stability away from Γ wasn't calculated.", "The values leave out spin–orbit coupling.", "The remaining notes are on the crystal's structure and ground state.", "The gap in r²SCAN is typically 20 to 30% too narrow, by our tests."], "caution": "Some of these results are doubtful; see the notes after them.", "values": {"lines_allowed_by_symmetry": 14, "strongest_line_cm-1": 434, "strongest_line_percent_of_area": 34, "strongest_line_efficiency_1e-9_per_cm_per_sr": 770, "total_efficiency_1e-9_per_cm_per_sr": 2300, "lines": [{"frequency_cm-1": 139, "symmetry": "A", "area_percent_of_strongest": "<1", "kinetic_energy_and_motion": "Ir 93%"}, {"frequency_cm-1": 146, "symmetry": "T", "area_percent_of_strongest": 4, "kinetic_energy_and_motion": "Ir 92%"}, {"frequency_cm-1": 156, "symmetry": "E", "area_percent_of_strongest": 29, "kinetic_energy_and_motion": "Ir 93%"}, {"frequency_cm-1": 185, "symmetry": "T", "area_percent_of_strongest": 5, "kinetic_energy_and_motion": "Ir 98%"}, {"frequency_cm-1": 316, "symmetry": "A", "area_percent_of_strongest": 30, "kinetic_energy_and_motion": "S 47%, P 45%"}, {"frequency_cm-1": 327, "symmetry": "T", "area_percent_of_strongest": 5, "kinetic_energy_and_motion": "S 48%, P 40%"}, {"frequency_cm-1": 350, "symmetry": "E", "area_percent_of_strongest": 2, "kinetic_energy_and_motion": "S 96%"}, {"frequency_cm-1": 352, "symmetry": "T", "area_percent_of_strongest": 22, "kinetic_energy_and_motion": "S 78%, Ir 16%"}, {"frequency_cm-1": 366, "symmetry": "T", "area_percent_of_strongest": 9, "kinetic_energy_and_motion": "S 91%"}, {"frequency_cm-1": 395, "symmetry": "E", "area_percent_of_strongest": 75, "kinetic_energy_and_motion": "P 96%"}, {"frequency_cm-1": 406, "symmetry": "T", "area_percent_of_strongest": 2, "kinetic_energy_and_motion": "P 95%"}, {"frequency_cm-1": 434, "symmetry": "A", "area_percent_of_strongest": 100, "kinetic_energy_and_motion": "P 51%, S 49%; stretches P–S"}, {"frequency_cm-1": 446, "symmetry": "T", "area_percent_of_strongest": 15, "kinetic_energy_and_motion": "P 73%, S 26%"}, {"frequency_cm-1": 473, "symmetry": "T", "area_percent_of_strongest": "<1", "kinetic_energy_and_motion": "P 61%, S 39%; stretches P–S"}], "optical_modes_by_where_symmetry_allows_them": {"Raman": "3A + 3E", "Raman and infrared": "8T"}, "mean_electronic_permittivity": 13.02}, "structure": {"cell": {"a": 5.667}, "sites": [["Ir", "4a", 0.2562, 0.2562, 0.2562], ["P", "4a", 0.8616, 0.8616, 0.8616], ["S", "4a", 0.64, 0.64, 0.64]], "relaxed_in": "r²SCAN", "starting_structure": "a calculated one from the Materials Project"}, "ground_state": {"method": "r²SCAN", "program": "dft", "energy_above_hull_meV_per_atom": 14, "magnetic_order": "none"}, "notes_on_the_results": {"notes": ["The line at 395 cm⁻¹ is 75% as strong as the strongest, so the calculation's error could make them change places.", "In the vibration at 434 cm⁻¹, with the largest move of an atom taken as 0.1 Å, the first-order changes of length include +0.20 Å for P–S (2.18 Å long), −0.02 Å for Ir–P (2.34 Å long) and −0.02 Å for Ir–S (2.41 Å long).", "With a least direct gap of only 2.61 eV in r²SCAN, the Raman strengths are rough, and in our test a gap of 1.2 eV gave ZnO the wrong strongest line. They grow fast as a gap narrows, so any error in the gap shows in them, and a laser of 2.33 eV that is near the real gap, or above it, gives other strengths, by resonance.", "The remaining notes are on the crystal's structure and ground state.", "The crystal lies 14 meV per atom above another structure of this formula, one built by analogy with a form of IrSbS, in space group Pca2_1."]}, "run_times": {"this_property": ["r²SCAN DFPT Γ-point phonons, permittivity and Born charges with their ground state (12 atoms, 5×5×5 k-mesh, further k-points of its own for the field's response): 25 s on 16 vCPUs (AMD EPYC).", "r²SCAN DFPT Raman tensors and χ⁽²⁾ with their ground state (12 atoms, 4×4×4 k-mesh, 6×6×6 k-mesh for the density and further k-points of its own for the field's response): 38 s on 16 vCPUs (AMD EPYC).", "Together these used 17 vCPU-minutes."]}}